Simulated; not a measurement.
{"material": "amorphous Si₀.₆Dy₀.₄O₁.₅₄N₀.₁₇ on GaN", "family": "amorphous insulators on GaN and silicon carbide", "design": {"channel": "GaN", "host": "Si", "guest": "Dy", "share": 0.4, "nitrogen": 0.1}, "what": "one cell of amorphous Si₀.₆Dy₀.₄O₁.₅₄N₀.₁₇", "formula": "Dy16N6O63Si24", "method": "Quenched from the melt with the learned potential PET-MAD, which also gave the vibrations, and relaxed with its cell in r²SCAN (our DFT code). The gap with vibrations is from one snapshot, so its difference from the gap at rest is noisy. A gap is at Γ. It passes over one filled level for every 20 anions, and up to as many empty ones that are spread over fewer than ten atoms. The optical permittivity is from r²SCAN in VASP.", "check_against_measurements": {"summary": "Barriers for holes were compared with 18 photoemission values from three groups, mostly of simple oxides on GaN. A change of insulator within one group's values was 0.63 eV off, against 1.03 eV for predicting no change, but among the metal oxides alone it was hardly better than predicting no change. Barriers for electrons failed the same check (1.6 eV off, no better than no change), and oxynitrides, the interface's own dipole and the other properties are unchecked.", "properties": {"barrier for holes": {"bar": "missed, with an error in a change of 0.63 eV, where 0.5 was allowed and predicting no change gives 1.03", "least_change_taken_as_resolved": "0.65 eV"}}, "failed": {"barrier for electrons": "an error in a change of 1.63 eV, against a bar of 0.50 and 1.60 for predicting no change"}}, "known_limit": "Against 12 measured cases on GaN and SiC, ten of this method's conduction edges were within about 0.8 eV, as often high as low. MgO's was about 3 eV too low, and that of an oxide of Al and Ti 1.5 eV too high. So a change in the barrier for electrons between insulators was no better than predicting none. Where our DFT code holds a lanthanide's 4f shell in the core, it uses pslibrary's PAW files with an added f projector. That projector was set by agreement with VASP, so a repeat in VASP isn't wholly independent.", "caveats": ["The learned potential treated Dy as Y. DFT has Dy with its 4f shell in the core, so the edges leave out any 4f levels.", "By our own rule, a cell is partly crystallised if its cations' strongest Bragg peak is over half a perfect crystal's. Glassy ones have 0.15 to 0.4 of it, and some lie between.", "The hybrid's gaps of these glasses can miss those of real films by about 2 eV either way. Silica's is 9.9 eV against a measured 8.9 (Afanas'ev and Stesmans, 2000), and MgO's barriers on GaN are 2.3 eV for holes and 0.1 for electrons, against a measured 1.2 and 2.8 (Supardan and colleagues, 2019)."], "quench_ps": 13.8, "partly_crystallised": false, "density_g_cm3": 4.995, "optical_permittivity_zz": 3.062, "gap_ev": {"r2scan": 4.543, "hse06": 5.495, "dielectric_dependent_pbe0": 6.916, "dielectric_dependent_pbe0_with_vibrations": 6.706}, "cations": {"Dy": {"anions_around": 6.5, "median_bond_angstrom": 2.341}, "Si": {"anions_around": 4.042, "median_bond_angstrom": 1.637}}, "largest_force_left_ev_angstrom": 0.042, "structure_from_learned_potential": {"lattice_angstrom": [[11.386, 0.0, 0.0], [0.0, 11.386, 0.0], [0.0, 0.0, 11.386]], "sites_fractional": [["O", 0.4436, 0.5377, 0.8019], ["O", 0.7428, 0.3201, 0.3709], ["O", 0.8071, 0.2824, 0.5999], ["O", 0.9099, 0.0963, 0.018], ["N", 0.5297, 0.9884, 0.4025], ["O", 0.2762, 0.8569, 0.8724], ["Si", 0.6486, 0.9429, 0.4856], ["Si", 0.5205, 0.6552, 0.8177], ["Si", 0.5095, 0.3667, 0.5417], ["O", 0.9531, 0.2525, 0.186], ["Si", 0.4794, 0.4076, 0.1043], ["O", 0.342, 0.9191, 0.6667], ["N", 0.1356, 0.8431, 0.05], ["Si", 0.1679, 0.7593, 0.5595], ["Si", 0.1, 0.3069, 0.4475], ["O", 0.5713, 0.2368, 0.5336], ["Dy", 0.6474, 0.1691, 0.6961], ["Si", 0.0598, 0.3503, 0.2017], ["O", 0.4936, 0.3861, 0.3942], ["O", 0.5795, 0.3387, 0.7859], ["Dy", 0.5853, 0.1903, 0.3432], ["Dy", 0.6982, 0.6189, 0.5643], ["Si", 0.5128, 0.8297, 0.0229], ["O", 0.1604, 0.1983, 0.5117], ["O", 0.3888, 0.3636, 0.612], ["N", 0.931, 0.0103, 0.2285], ["Dy", 0.5728, 0.7923, 0.314], ["O", 0.3722, 0.0964, 0.5437], ["O", 0.3783, 0.8306, 0.0701], ["O", 0.8555, 0.4932, 0.4894], ["Dy", 0.2886, 0.2135, 0.1647], ["O", 0.5841, 0.1582, 0.9531], ["O", 0.2853, 0.7302, 0.4826], ["O", 0.3518, 0.5553, 0.3404], ["Si", 0.8942, 0.9544, 0.3638], ["O", 0.4463, 0.7496, 0.7457], ["Dy", 0.0051, 0.5406, 0.6614], ["N", 0.7355, 0.3318, 0.0518], ["O", 0.7951, 0.9531, 0.8938], ["Dy", 0.131, 0.912, 0.251], ["O", 0.2344, 0.1108, 0.739], ["O", 0.6515, 0.639, 0.768], ["O", 0.8846, 0.7941, 0.0605], ["Si", 0.8371, 0.3502, 0.4755], ["Si", 0.4727, 0.0751, 0.9179], ["Dy", 0.8126, 0.7563, 0.8239], ["Dy", 0.1699, 0.0278, 0.9328], ["O", 0.1287, 0.3503, 0.0808], ["O", 0.1703, 0.7076, 0.2863], ["O", 0.214, 0.7237, 0.6935], ["Si", 0.8822, 0.0671, 0.8741], ["N", 0.8179, 0.1824, 0.8068], ["Si", 0.3177, 0.8051, 0.7435], ["Si", 0.863, 0.6486, 0.0832], ["O", 0.341, 0.3964, 0.1068], ["O", 0.0078, 0.6276, 0.0668], ["O", 0.0679, 0.664, 0.5232], ["O", 0.0092, 0.0285, 0.8199], ["O", 0.9345, 0.0273, 0.4751], ["O", 0.525, 0.4341, 0.9726], ["O", 0.7477, 0.9415, 0.3675], ["O", 0.5364, 0.709, 0.9504], ["Si", 0.2638, 0.7817, 0.0001], ["Dy", 0.8024, 0.4094, 0.2132], ["O", 0.5369, 0.4974, 0.198], ["O", 0.3532, 0.1028, 0.9888], ["O", 0.8164, 0.6116, 0.2096], ["O", 0.5832, 0.6093, 0.3845], ["O", 0.5238, 0.2737, 0.145], ["Si", 0.8919, 0.2801, 0.7234], ["O", 0.686, 0.0144, 0.5982], ["Dy", 0.217, 0.3215, 0.6795], ["Si", 0.3513, 0.0585, 0.6772], ["O", 0.5224, 0.9422, 0.935], ["O", 0.3379, 0.3423, 0.8552], ["Si", 0.0241, 0.7586, 0.0014], ["O", 0.9991, 0.7476, 0.8648], ["O", 0.3987, 0.767, 0.2854], ["O", 0.6136, 0.8428, 0.123], ["O", 0.7914, 0.6035, 0.9701], ["Si", 0.9885, 0.1168, 0.1428], ["O", 0.1515, 0.3092, 0.3069], ["O", 0.6418, 0.8011, 0.5042], ["Dy", 0.7268, 0.4336, 0.8881], ["O", 0.8771, 0.416, 0.768], ["Si", 0.6431, 0.2212, 0.0708], ["O", 0.8571, 0.6711, 0.668], ["O", 0.4623, 0.0921, 0.7711], ["O", 0.99, 0.4643, 0.2448], ["O", 0.3962, 0.157, 0.318], ["O", 0.1334, 0.4643, 0.7824], ["Si", 0.3857, 0.0413, 0.408], ["Dy", 0.2126, 0.4674, 0.9526], ["Si", 0.4643, 0.4013, 0.8387], ["Dy", 0.776, 0.9628, 0.101], ["O", 0.9588, 0.2924, 0.4288], ["Dy", 0.0609, 0.0608, 0.6093], ["O", 0.2626, 0.6456, 0.9779], ["O", 0.1195, 0.4222, 0.5283], ["O", 0.9594, 0.825, 0.3461], ["O", 0.6, 0.4653, 0.5829], ["O", 0.2731, 0.9734, 0.357], ["Si", 0.2999, 0.6902, 0.3469], ["Dy", 0.9987, 0.6368, 0.3475], ["O", 0.6792, 0.1197, 0.165], ["N", 0.1334, 0.0941, 0.1208], ["Si", 0.4891, 0.5167, 0.3348], ["O", 0.0236, 0.2458, 0.6935], ["O", 0.1238, 0.8907, 0.5601]]}, "structure_after_r2scan": {"lattice_angstrom": [[11.288, 0.116, 0.016], [0.116, 11.558, -0.296], [0.016, -0.296, 11.134]], "sites_fractional": [["O", 0.4404, 0.5382, 0.7967], ["O", 0.7351, 0.3259, 0.3741], ["O", 0.8052, 0.2774, 0.6039], ["O", 0.9148, 0.0904, 0.0145], ["N", 0.538, 0.9921, 0.3942], ["O", 0.285, 0.8538, 0.8719], ["Si", 0.6505, 0.9362, 0.4756], ["Si", 0.5178, 0.6513, 0.8191], ["Si", 0.5184, 0.3658, 0.5537], ["O", 0.9478, 0.2457, 0.1871], ["Si", 0.4689, 0.4019, 0.0961], ["O", 0.3498, 0.9168, 0.6647], ["N", 0.1292, 0.847, 0.0419], ["Si", 0.1718, 0.7613, 0.554], ["Si", 0.0954, 0.3071, 0.4435], ["O", 0.5746, 0.2357, 0.5383], ["Dy", 0.6522, 0.1611, 0.6999], ["Si", 0.0349, 0.3555, 0.1971], ["O", 0.4842, 0.3831, 0.4075], ["O", 0.581, 0.3327, 0.7837], ["Dy", 0.5855, 0.1864, 0.3426], ["Dy", 0.7017, 0.6182, 0.5705], ["Si", 0.5056, 0.8371, 0.0285], ["O", 0.1595, 0.1983, 0.5011], ["O", 0.4056, 0.3666, 0.6473], ["N", 0.9321, 0.0085, 0.2224], ["Dy", 0.6169, 0.7598, 0.2978], ["O", 0.3737, 0.0944, 0.5439], ["O", 0.3694, 0.8442, 0.0801], ["O", 0.8506, 0.4865, 0.5101], ["Dy", 0.2882, 0.2169, 0.1685], ["O", 0.5931, 0.1532, 0.9492], ["O", 0.2942, 0.7482, 0.4758], ["O", 0.3591, 0.5599, 0.3547], ["Si", 0.8988, 0.9508, 0.3557], ["O", 0.4564, 0.7438, 0.7346], ["Dy", 0.0057, 0.5462, 0.6608], ["N", 0.7231, 0.3431, 0.0664], ["O", 0.7974, 0.9532, 0.8839], ["Dy", 0.1376, 0.9172, 0.2447], ["O", 0.2344, 0.1093, 0.7392], ["O", 0.655, 0.6326, 0.7801], ["O", 0.8769, 0.7982, 0.0501], ["Si", 0.8319, 0.3478, 0.4817], ["Si", 0.476, 0.0757, 0.9188], ["Dy", 0.8097, 0.7537, 0.8334], ["Dy", 0.1716, 0.0266, 0.9298], ["O", 0.1028, 0.3682, 0.0738], ["O", 0.1946, 0.7133, 0.2696], ["O", 0.2211, 0.7249, 0.6873], ["Si", 0.8855, 0.0644, 0.8682], ["N", 0.8228, 0.1814, 0.8086], ["Si", 0.3275, 0.8041, 0.7369], ["Si", 0.8536, 0.6633, 0.0955], ["O", 0.3293, 0.3976, 0.1134], ["O", 0.0022, 0.6441, 0.0982], ["O", 0.0784, 0.6615, 0.5113], ["O", 0.0132, 0.0235, 0.8094], ["O", 0.9323, 0.0277, 0.4713], ["O", 0.511, 0.4356, 0.9664], ["O", 0.7542, 0.9243, 0.3557], ["O", 0.5193, 0.7125, 0.9546], ["Si", 0.2628, 0.7843, 0.9997], ["Dy", 0.755, 0.4484, 0.2335], ["O", 0.5342, 0.4822, 0.2015], ["O", 0.354, 0.1076, 0.9886], ["O", 0.7958, 0.6515, 0.2258], ["O", 0.6098, 0.5808, 0.3794], ["O", 0.5097, 0.2687, 0.1369], ["Si", 0.8912, 0.2822, 0.7296], ["O", 0.6914, 0.0065, 0.5932], ["Dy", 0.209, 0.3187, 0.6829], ["Si", 0.3537, 0.0546, 0.6768], ["O", 0.5197, 0.9427, 0.938], ["O", 0.3289, 0.3438, 0.8535], ["Si", 0.0228, 0.7537, 0.0046], ["O", 0.998, 0.7121, 0.8691], ["O", 0.4357, 0.7466, 0.2797], ["O", 0.6167, 0.8482, 0.1196], ["O", 0.7858, 0.5994, 0.9875], ["Si", 0.9901, 0.1148, 0.1434], ["O", 0.1389, 0.3232, 0.3003], ["O", 0.6446, 0.7955, 0.4929], ["Dy", 0.7148, 0.4348, 0.8963], ["O", 0.8735, 0.4171, 0.7771], ["Si", 0.6414, 0.2265, 0.0725], ["O", 0.858, 0.6799, 0.6678], ["O", 0.4659, 0.0886, 0.7703], ["O", 0.9554, 0.467, 0.2475], ["O", 0.3951, 0.1544, 0.3185], ["O", 0.13, 0.4662, 0.7829], ["Si", 0.3928, 0.0387, 0.403], ["Dy", 0.2098, 0.4707, 0.9582], ["Si", 0.4513, 0.3965, 0.8043], ["Dy", 0.7728, 0.9705, 0.0955], ["O", 0.9543, 0.2893, 0.4306], ["Dy", 0.0616, 0.0634, 0.6051], ["O", 0.2602, 0.6492, 0.9827], ["O", 0.1187, 0.4189, 0.533], ["O", 0.9758, 0.8271, 0.3352], ["O", 0.6026, 0.4685, 0.5914], ["O", 0.2837, 0.9654, 0.3525], ["Si", 0.321, 0.6977, 0.3404], ["Dy", 0.0233, 0.6448, 0.3245], ["O", 0.6799, 0.1277, 0.1652], ["N", 0.1376, 0.0939, 0.1227], ["Si", 0.4918, 0.5075, 0.3436], ["O", 0.0254, 0.246, 0.6987], ["O", 0.1205, 0.8895, 0.5634]]}, "run_times": ["r²SCAN and HSE06 on the channel's crystal in our DFT code (4 atoms): 11 s on 16 vCPUs (Intel Xeon).", "melt, quench and vibrations of the glass with PET-MAD, 6 runs (109 atoms): 2,090 to 2,168 s each on 4 vCPUs (AMD EPYC).", "r²SCAN relaxation of the glass in our DFT code, 6 runs (109 atoms): 207 to 809 s each on 16 vCPUs (AMD EPYC, Intel Xeon).", "levels of the glass in our DFT code, once with HSE06 and twice with dielectric-dependent PBE0, 6 runs (109 atoms): 209 to 1,021 s each on 16 vCPUs (AMD EPYC, Intel Xeon).", "melt and quench of the insulator on the channel with PET-MAD, 10 runs (293 atoms): 909 to 2,349 s each on 16 vCPUs (AMD EPYC, Intel Xeon).", "r²SCAN relaxation of the stack in our DFT code, 10 runs (383 atoms): 430 to 835 s each on 16 vCPUs (AMD EPYC, Intel Xeon)."]}